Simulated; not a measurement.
{"title": "A matched pair for the selective deposition of Mo: MoO₂Cl₂, with hexyne as the inhibitor, on oxidised Co and on HfO₂", "precursor": "MoO₂Cl₂ [dichlorodioxomolybdenum]", "inhibitor": "hexyne [3-hexyne]", "co-reactant": "H₂ [hydrogen]", "series": ["Selective deposition: MoO₂Cl₂ [dichlorodioxomolybdenum], after hexyne [3-hexyne], on two surfaces. The first is each member in turn, and the second is amorphous HfO₂ with 6.7 OH per nm²", "Selective deposition: MoO₂Cl₂ [dichlorodioxomolybdenum], after each inhibitor, on two surfaces. The first is wurtzite CoO(0001) with 5.7 bridging OH per nm² (a model of cobalt's native oxide), and the second is amorphous HfO₂ with 6.7 OH per nm²"], "method": "Plane-wave PAW DFT, on periodic slabs. Learned potentials quenched any glass and proposed the poses and paths, and r²SCAN+rVV10 refined the lowest, so it gives the structures, bond lengths and charges. The other functionals' energies are single points on those structures, with hybrids only where the slab has a gap. A lower pose or path may exist, and only a few sorts of first reaction were searched. On a layer those were up to three sorts at what is left of the surface, and one attack on the inhibitor.", "known_errors": "Such calculations failed our test of whether they predict a measured selectivity. A kinetic rule, which we fixed beforehand, turned their energies into a call of growth on one surface, on the other, or with no selectivity. It was right for 22 of 50 published cases (44%), where always saying “no selectivity” is right for 25. Of the 25 selective cases it got 6 and had 3 backwards, and it called 9 of the other 25 selective. Where all the functionals agreed it was right for 19 of 38. On 24 further cases it got 11, as does that same guess. This tests the slabs, the energies and that rule together, and says nothing of any one energy's accuracy. The simpler comparisons of rates that are given here weren't tested themselves, and neither they nor the methods' agreement should be read as a forecast of whether or where a film grows. Each surface is one small, ideal patch, which is taken to stay as it is. A rate is that of the most reactive site that was found, however scarce, so a face with few such sites can seem as reactive as one with many. Steps, grain boundaries, dirt, later reactions, the precursor's decomposition in the gas and the growth of nuclei are left out, so a ratio of first steps' rates isn't a film's selectivity. This method's transition states missed our check against measurements: r²SCAN+rVV10 put 18 of 19, mostly of small molecules on silicon and metals, lower against the gas than experiments do, and was off by 0.38 eV on average (76% of their mean size, or 3.7 decades in a rate at 250 °C), and rev-vdW-DF2 by 0.30 eV (59%). A second check judged r²SCAN+rVV10's mean errors by pass marks that we fixed beforehand. Its measurements are mostly of small molecules, and its desorptions mostly of weakly bound ones, near 200 K. The 55 free-energy barriers to desorption from metals were 22% off, mostly too high, which passes, but is no better than guessing one value for all (rev-vdW-DF2 was 30% off, mostly too low, and misses). Without Au and Ag r²SCAN+rVV10's error is 32%, which would miss. The 31 on bare oxides and graphite were 18% off, which passes (rev-vdW-DF2 was 29% off, and misses). The 20 prefactors of desorption were 1.5 decades off, mostly too high, which only just passes, but is no better than guessing one value for all. The 16 free-energy barriers to a first reaction on metals were 26% off, mostly too low, which misses (rev-vdW-DF2 was 26% off, mostly too low, and misses). The 14 free-energy barriers to a layer's decomposition on metals were 51% off, mostly too high, which misses, and is no better than guessing one value for all (rev-vdW-DF2 was 50% off, and misses). The worst was four times too high, in a perfect layer that left its fragments no free site, and 3 more layers gave no value. The 10 chances that a precursor reacts at a collision were 4.2 decades off, too high in 8, which misses, and is no better than guessing one value for all (rev-vdW-DF2 was 4.0 decades off, too high in 8, and misses). About half of those references are our estimates from the dose that saturates a face, whereas the calculation is for its best site. The 12 chances that H₂ or CH₄ reacts at a collision with a metal were 1.6 decades off, too high in 12, which passes (rev-vdW-DF2 was 1.0 decades off, too high in 10, and passes). The 43 full layers' densities were 27% off, which misses. On metals the outcome was right for 42 of 43 molecules that react on heating, and 18 of 27 that leave whole, which misses. Another 5 of its slowest cases hadn't ended. No rate was checked for a precursor of Mo, Ru or Hf, on a native oxide, or for any precursor on a layer. On the cobalt oxide, rev-vdW-DF2 and optB88-vdW nearly close the slab's gap (to 0.1 and 0.2 eV, against 0.9 in r²SCAN+rVV10 and 2.6 in HSE06-D3(BJ)), so their values there deserve less trust. For two layers' loss by heat they put the products 0.4 to 1.1 eV (18 to 36%) below r²SCAN+rVV10's, where HSE06-D3(BJ) put them 0.3 eV above.", "definitions": "Energies are electronic ones, in eV, with no zero-point term. A binding energy, a top and a reaction energy count from the surface and the molecule apart, and are negative where they lie lower. A reaction's top is its highest saddle, or what stands in for one, and its products may lie higher still. Its barrier is that top above the whole molecule's bound state, as it's given. No barrier was searched between that state and the gas or a path's start, so the desorption barrier is taken as the binding's size. A reaction's values are those of the site where its path was followed, and its product may lie lower at another. A table of the fastest reaction's rates takes each method's own fastest at each temperature. But on a layer each reaction's way in from the gas was followed too, and gives the top where it's the harder step. A layer's loss counts from the intact layer, with any co-reactant apart. It's that of one of the better-held molecules, so a weaker one may go sooner, and the last ones later. A method that has no value for it is given r²SCAN+rVV10's in the fates. Those and the uptakes are a freshly dosed layer's, before any co-reactant. A star marks what is bound to the surface, and ·H a molecule or ligand that has taken up a hydrogen.", "rates": {"about": "Rates are by transition-state theory, from each named method's energies on r²SCAN+rVV10's structures, with a value for each temperature. The spread is the range of the methods' logarithms. rev-vdW-DF2 and optB88-vdW are close kin, so their agreement shows little. Gases are ideal, with their translation, rigid rotation, symmetry number and spin. Calculated vibrations are r²SCAN+rVV10's harmonic ones, of the whole molecule and of the surface's light atoms that it engages. A small imaginary one counts as real, and any under 50 cm⁻¹ is raised to that. Vibrations from the clean face are r²SCAN+rVV10's harmonic ones for the same sort of state without the inhibitor, so they leave out any entropy that crowding takes. Estimated vibrations come from a rule of ours, which turns a gas's rigid motions into soft vibrations and is fitted to calculated ones, so their prefactors are only typical ones. On 919 calculated states, most of them outside that fit, it misses the free energy's thermal part by 12% on average (about 13-fold in a rate at 280 °C), and by far more with bulky ligands, so it's shifted to match a like calculated state where there is one. Every site is taken to cover 0.2 nm², to match the calculated one, to ignore its neighbours and to trap each molecule that strikes it while it's empty. Desorption follows from that by detailed balance. “At once” marks a constant over kT/h, about 10¹³ s⁻¹, where this theory fails and no spread is given. A reaction's rate is how fast an unreacted site is converted for good, if that were its only reaction. A product can fall back until its by-product leaves, or until a further step uses it up, which is assumed to take a second. Only the time that a site spends unreacted is counted, unless a reaction's note says otherwise, so a rate can exceed that step's. A layer's group that leaves as a molecule counts as lost only once it's in the gas. The rate includes the wait for a molecule, so it can't exceed the collisions, and methods that all reach that limit may still differ on the barrier. Tunnelling, other conformers and a weakly bound molecule's free gliding are left out, so the spread isn't the whole error. These are single steps on an ideal face, and not rates of growth.", "celsius": [250, 400, 550], "pressures_Pa": {"precursor": 10, "inhibitor": 100, "co-reactant": 100}}, "surfaces": {"oxidised Co": {"is": "wurtzite CoO(0001) with 5.7 bridging OH per nm² (a model of cobalt's native oxide)", "note": "A real native oxide is disordered, has the metal beneath it, and is closer to Co(OH)₂ and rock-salt CoO, whose Co has six bonds. Wurtzite stands in for those because a rock-salt slab had several orbital states within about 0.1 eV, between which repeated runs differed. No Hubbard U is applied to Co.", "slab's_band_edges_from_the_vacuum_eV": {"r²SCAN+rVV10": {"highest_filled": -4.19, "lowest_empty": -3.25}, "HSE06-D3(BJ)": {"highest_filled": -5.26, "lowest_empty": -2.65}}}, "HfO₂": {"is": "amorphous HfO₂ with 6.7 OH per nm²", "note": "This is one patch of 1.2 nm² of one glass, whose sites differ from each other and from other patches'.", "slab's_band_edges_from_the_vacuum_eV": {"r²SCAN+rVV10": {"highest_filled": -5.69, "lowest_empty": -1.4}, "HSE06-D3(BJ)": {"highest_filled": -6.39, "lowest_empty": -1.07}}}}, "precursor_on_the_clean_surfaces": {"oxidised Co": {"cell": "1.40 nm², 120 atoms before the gas, 1×1 k-points and 540 eV", "doubts": ["Some of these results are doubtful; see the notes after them."], "whole_molecule": {"held_by": "1 bond between its Mo and the face's O, 1 bond between its O and the face's Co, 1 bond between its Cl and the face's Co and 1 hydrogen bond between its O and the face's H", "shortest_distances_Å": {"its Mo to the face's O": 1.79, "its O to the face's Co": 1.95, "its Cl to the face's Co": 2.32}, "its_most_stretched_bond": "Mo–Cl, by 17%", "bader_charge_of_the_bound_molecule_e": -0.59, "binding_energy_eV": {"r²SCAN+rVV10": -3.09, "rev-vdW-DF2": -2.64, "optB88-vdW": -2.84, "HSE06-D3(BJ)": -3.09, "spread": "0.45 eV (15%)"}, "vibrations": "calculated", "desorption": {"log10_prefactor_per_second_at_400_C": 17.4, "log10_rate_constant_per_second": {"r²SCAN+rVV10": [-11.1, -4.7, -0.7], "rev-vdW-DF2": [-6.7, -1.3, 2.1], "optB88-vdW": [-8.7, -2.9, 0.8], "HSE06-D3(BJ)": [-11.1, -4.7, -0.7], "spread": [4.4, 3.4, 2.8]}}}, "fastest_reaction_by_r²SCAN+rVV10_at_400_C": {"equation": "O–H* + MoO₂Cl₂ → O–MoO₂Cl* + HCl", "doubts": ["Some of these results are doubtful; see the notes after them."], "sort": "exchange of its Cl with the face's O–H", "lengths_at_its_top_Å": {"O–H, parting": 1.01, "H–Cl, forming": 1.84, "Mo–O, forming": 2.09}, "reaction_energy_with_the_by_product_in_the_gas_eV": {"r²SCAN+rVV10": -1.49, "rev-vdW-DF2": -1.23, "optB88-vdW": -1.36, "HSE06-D3(BJ)": -1.5, "spread": "0.27 eV (18%)"}, "the_same_with_the_product_settled_to_a_lower_form_which_the_rates_do_not_use_eV": {"r²SCAN+rVV10": -1.61, "rev-vdW-DF2": -1.3, "optB88-vdW": -1.44, "HSE06-D3(BJ)": -1.61, "spread": "0.31 eV (19%)"}, "vibrations": "calculated", "log10_prefactor_per_second_at_400_C": 12.1, "notes_on_the_results": {"doubts": ["Another proposed path, which might be lower, came to nothing in DFT."]}}, "other_reactions": [{"equation": "MoO₂Cl₂ → MoO₂Cl* + Cl* (one of its paths)", "no_result": "DFT followed it, but its top, its product or its rate was unsound, so its values are left out. As calculated it wasn't clearly faster than those that are given, though it might be."}, {"equation": "MoO₂Cl₂ → MoO₂Cl* + Cl* (one of its paths)", "r²SCAN+rVV10": {"reaction_energy_eV": -3.1}, "notes_on_the_results": {"doubts": ["At 400 °C its product mostly falls back."]}}], "notes_on_the_results": {"doubts": ["The face has rearranged under the bound molecule, in that 2 of its Co–O and 1 of its O–H bonds parted. The binding includes that, and no barrier to it was searched for."]}}, "HfO₂": {"cell": "1.19 nm², 105 atoms before the gas, 1×1 k-points and 540 eV", "doubts": ["Some of these results are doubtful; see the notes after them."], "whole_molecule": {"held_by": "2 bonds between its Mo and the face's O, 1 bond between its O and the face's Hf, 1 hydrogen bond between its Cl and the face's H and 1 hydrogen bond between its O and the face's H", "shortest_distances_Å": {"its Mo to the face's O": 2.07, "its O to the face's Hf": 2.21, "its Cl to the face's H": 2.14}, "its_most_stretched_bond": "Mo–Cl, by 9%", "bader_charge_of_the_bound_molecule_e": -0.22, "binding_energy_eV": {"r²SCAN+rVV10": -1.92, "rev-vdW-DF2": -1.5, "optB88-vdW": -1.7, "HSE06-D3(BJ)": -1.88, "ωB97M-V": -1.86, "spread": "0.42 eV (22%)"}, "vibrations": "calculated", "desorption": {"log10_prefactor_per_second_at_400_C": 18.1, "log10_rate_constant_per_second": {"r²SCAN+rVV10": [0.8, 4.7, 7.1], "rev-vdW-DF2": [4.8, 7.8, 9.7], "optB88-vdW": [3.0, 6.4, 8.5], "HSE06-D3(BJ)": [1.3, 5.0, 7.4], "ωB97M-V": [1.4, 5.1, 7.5], "spread": [4.0, 3.1, 2.6]}}}, "fastest_reaction_by_r²SCAN+rVV10_at_400_C": {"equation": "O–H* + MoO₂Cl₂ → O–MoO₂Cl* + HCl", "doubts": ["Some of these results are doubtful; see the notes after them."], "sort": "exchange of its Cl with the face's O–H", "lengths_at_its_top_Å": {"O–H, parting": 1.37, "H–Cl, forming": 1.44, "Mo–O, forming": 1.89}, "reaction_energy_with_the_by_product_in_the_gas_eV": {"r²SCAN+rVV10": -1.02, "rev-vdW-DF2": -0.77, "optB88-vdW": -0.89, "HSE06-D3(BJ)": -1.1, "ωB97M-V": -1.01, "spread": "0.33 eV (32%)"}, "the_same_with_the_product_settled_to_a_lower_form_which_the_rates_do_not_use_eV": {"r²SCAN+rVV10": -1.22, "rev-vdW-DF2": -0.93, "optB88-vdW": -1.05, "HSE06-D3(BJ)": -1.31, "ωB97M-V": -1.21, "spread": "0.38 eV (31%)"}, "desorption_barrier_of_the_by_product_eV": {"r²SCAN+rVV10": 0.36, "rev-vdW-DF2": 0.33, "optB88-vdW": 0.36, "HSE06-D3(BJ)": 0.38, "ωB97M-V": 0.28, "spread": "0.10 eV (28%)"}, "vibrations": "calculated", "log10_prefactor_per_second_at_400_C": 12.4, "notes_on_the_results": {"doubts": ["An approximate top stands in for its transition state, so its rate is rough.", "Its top is a saddle that a separate search of ours found, and wasn't converged again here."]}}, "other_reactions": [{"equation": "MoO₂Cl₂ → MoO₂Cl* + Cl*", "doubts": ["Some of these results are doubtful; see the notes after them."], "r²SCAN+rVV10": {"reaction_energy_eV": -1.87}, "notes_on_the_results": {"doubts": ["At 400 °C its product mostly falls back.", "One of its bonds parts where no saddle was located, so its saddle is that of another stage.", "Its saddle is very loose, or another motion's."]}}, {"equation": "O–H* + MoO₂Cl₂ → O–MoOCl₂(OH)*", "doubts": ["Some of these results are doubtful; see the notes after them."], "r²SCAN+rVV10": {"reaction_energy_eV": -1.96}, "notes_on_the_results": {"doubts": ["At 400 °C its product mostly falls back.", "Its reaction energy is that of a lower form of the product, to which no way was calculated."]}}], "notes_on_the_results": {"doubts": ["D3's coefficients for Mo switch near these structures, by a step of about 0.09 eV for each such atom, so HSE06-D3(BJ)'s values are less sure."]}}}, "inhibitor_on_the_clean_surfaces": {"oxidised Co": {"cell": "1.40 nm², 120 atoms before the gas, 1×1 k-points and 540 eV", "whole_molecule": {"held_by": "no bond or hydrogen bond, going by distances", "shortest_distances_Å": {"its H to the face's Co": 2.58}, "bader_charge_of_the_bound_molecule_e": -0.02, "binding_energy_eV": {"r²SCAN+rVV10": -0.75, "rev-vdW-DF2": -0.54, "optB88-vdW": -0.74, "HSE06-D3(BJ)": -0.7, "spread": "0.21 eV (28%)"}, "vibrations": "calculated", "desorption": {"log10_prefactor_per_second_at_400_C": 16.5, "log10_rate_constant_per_second": {"r²SCAN+rVV10": [10.5, 11.8, 12.7], "rev-vdW-DF2": [12.5, "at once", "at once"], "optB88-vdW": [10.5, 11.9, 12.7], "HSE06-D3(BJ)": [10.9, 12.2, 13.0], "spread": [2.0, null, null]}}}, "fastest_reaction_by_r²SCAN+rVV10_at_400_C": {"equation": "O–H* + hexyne → O–(hexyne·H)*", "doubts": ["Some of these results are doubtful; see the notes after them."], "sort": "addition of the face's O–H across its C≡C bond", "lengths_at_its_top_Å": {"O–H, parting": 0.97, "H–O, forming": 2.39, "O–C, forming": 2.28}, "bader_charge_of_the_gas's_atoms_at_its_end_e": 0.58, "barrier_eV": {"r²SCAN+rVV10": 1.15, "rev-vdW-DF2": 0.29, "optB88-vdW": 0.45, "HSE06-D3(BJ)": 2.3, "spread": "2.01 eV (175%)"}, "top_eV": {"r²SCAN+rVV10": 0.4, "rev-vdW-DF2": -0.25, "optB88-vdW": -0.3, "HSE06-D3(BJ)": 1.6, "spread": "1.90 eV (475%)"}, "reaction_energy_eV": {"r²SCAN+rVV10": -1.93, "rev-vdW-DF2": -1.84, "optB88-vdW": -1.93, "HSE06-D3(BJ)": -1.75, "spread": "0.18 eV (9%)"}, "vibrations": "calculated", "log10_prefactor_per_second_at_400_C": 11.1, "notes_on_the_results": {"doubts": ["Its top is that of an earlier step, on the one way that DFT traced back from its path's start, and another way might be lower.", "Its reaction energy is that of a lower form of the product, to which no way was calculated."]}}, "log10_rate_of_the_fastest_reaction_per_site_per_second": {"r²SCAN+rVV10": [-4.5, -3.6, -3.0], "rev-vdW-DF2": [1.7, -0.2, -2.6], "optB88-vdW": [2.2, 0.5, -2.0], "HSE06-D3(BJ)": [-16.1, -12.6, -10.3], "spread": [18.3, 13.1, 8.3]}}, "HfO₂": {"cell": "1.19 nm², 105 atoms before the gas, 1×1 k-points and 540 eV", "whole_molecule": {"held_by": "no bond or hydrogen bond, going by distances", "shortest_distances_Å": {"its C to the face's Hf": 2.91}, "bader_charge_of_the_bound_molecule_e": 0.02, "binding_energy_eV": {"r²SCAN+rVV10": -0.95, "rev-vdW-DF2": -0.77, "optB88-vdW": -1.01, "HSE06-D3(BJ)": -1.05, "ωB97M-V": -1.04, "spread": "0.28 eV (29%)"}, "vibrations": "calculated", "desorption": {"log10_prefactor_per_second_at_400_C": 16.7, "log10_rate_constant_per_second": {"r²SCAN+rVV10": [8.8, 10.6, 11.7], "rev-vdW-DF2": [10.6, 12.0, 12.8], "optB88-vdW": [8.3, 10.2, 11.3], "HSE06-D3(BJ)": [7.9, 9.9, 11.1], "ωB97M-V": [8.0, 10.0, 11.2], "spread": [2.7, 2.1, 1.7]}}}, "fastest_reaction_by_r²SCAN+rVV10_at_400_C": {"equation": "O–H* + hexyne → O–(hexyne·H)*", "doubts": ["Some of these results are doubtful; see the notes after them."], "sort": "addition of the face's O–H across its C≡C bond", "lengths_at_its_top_Å": {"O–H, parting": 0.99, "O–H, forming": 1.73, "O–C, forming": 2.08}, "bader_charge_of_the_gas's_atoms_at_its_end_e": 0.55, "barrier_eV": {"r²SCAN+rVV10": 1.72, "rev-vdW-DF2": 1.65, "optB88-vdW": 1.7, "HSE06-D3(BJ)": 1.89, "ωB97M-V": 1.97, "spread": "0.32 eV (19%)"}, "top_eV": {"r²SCAN+rVV10": 0.77, "rev-vdW-DF2": 0.88, "optB88-vdW": 0.69, "HSE06-D3(BJ)": 0.84, "ωB97M-V": 0.93, "spread": "0.24 eV (31%)"}, "reaction_energy_eV": {"r²SCAN+rVV10": -1.93, "rev-vdW-DF2": -1.78, "optB88-vdW": -1.92, "HSE06-D3(BJ)": -2.05, "ωB97M-V": -1.83, "spread": "0.27 eV (14%)"}, "vibrations": "calculated", "log10_prefactor_per_second_at_400_C": 10.8, "notes_on_the_results": {"doubts": ["Its top is that of an earlier step, on the one way that DFT traced back from its path's start, and another way might be lower."]}}, "log10_rate_of_the_fastest_reaction_per_site_per_second": {"r²SCAN+rVV10": [-8.9, -7.1, -5.9], "rev-vdW-DF2": [-9.9, -7.9, -6.6], "optB88-vdW": [-8.1, -6.5, -5.4], "HSE06-D3(BJ)": [-9.6, -7.6, -6.4], "ωB97M-V": [-10.4, -8.3, -6.9], "spread": [2.3, 1.8, 1.5]}}}, "inhibitor_layers": {"oxidised Co": {"form": "a layer of C₆H₁₁ from hexyne, held by C–O and C–Co bonds, in place of some of the face's H (hexyne + H* → C₆H₁₁*)", "molecules_in_the_cell": 4, "molecules_per_nm2": 2.8, "height_Å": 4.1, "bonds_to_the_face": {"C–Co": {"for_each_molecule": 0.8, "mean_Å": 2.15}, "C–O": {"for_each_molecule": 1.0, "mean_Å": 1.31}}, "share_of_the_face_hidden_from_above": 0.89, "widest_opening_from_above_Å": 1.8, "widest_opening_with_one_missing_Å": 4.4, "face's_protons_left_in_the_cell": {"O–H": 4}, "energy_of_adding_the_first_eV": {"r²SCAN+rVV10": -2.09, "rev-vdW-DF2": -1.9, "optB88-vdW": -2.04, "HSE06-D3(BJ)": -2.0, "spread": "0.19 eV (9%)"}, "loss_by_heat": {"equation": "C₆H₁₁O* + H* → C₆H₁₂O", "doubts": ["The C₆H₁₂O that leaves is the enol. The ketone wasn't searched, and may leave sooner.", "Some of these results are doubtful; see the notes after them."], "top_eV": {"r²SCAN+rVV10": 1.92, "rev-vdW-DF2": 1.56, "optB88-vdW": 1.6, "HSE06-D3(BJ)": 2.09, "spread": "0.53 eV (28%)"}, "reaction_energy_with_the_by_product_in_the_gas_eV": {"r²SCAN+rVV10": 2.73, "rev-vdW-DF2": 2.03, "optB88-vdW": 2.41, "HSE06-D3(BJ)": 2.81, "spread": "0.78 eV (29%)"}, "vibrations": "calculated", "log10_rate_per_molecule_per_second": {"r²SCAN+rVV10": [-6.0, -0.8, 2.0], "rev-vdW-DF2": [-1.3, 2.1, 4.2], "optB88-vdW": [-2.9, 1.6, 3.9], "HSE06-D3(BJ)": [-6.9, -2.0, 0.9], "spread": [5.6, 4.1, 3.3]}, "notes_on_the_results": {"doubts": ["Its saddle is very loose, or another motion's."]}}, "loss_by_H₂": {"equation": "C₆H₁₁O* + H₂ → C₆H₁₂O + H*", "doubts": ["The C₆H₁₂O that leaves is the enol. The ketone wasn't searched, and may leave sooner."], "top_eV": {"r²SCAN+rVV10": 0.9, "rev-vdW-DF2": 0.92, "optB88-vdW": 0.97, "HSE06-D3(BJ)": 0.92, "spread": "0.07 eV (8%)"}, "reaction_energy_with_the_by_product_in_the_gas_eV": {"r²SCAN+rVV10": 1.87, "rev-vdW-DF2": 1.5, "optB88-vdW": 1.84, "HSE06-D3(BJ)": 1.82, "spread": "0.37 eV (20%)"}, "the_same_with_the_product_settled_to_a_lower_form_which_the_rates_do_not_use_eV": {"r²SCAN+rVV10": 1.58, "rev-vdW-DF2": 1.08, "optB88-vdW": 1.44, "HSE06-D3(BJ)": 1.46, "spread": "0.50 eV (32%)"}, "vibrations": "calculated"}, "notes_on_the_results": {"doubts": ["By r²SCAN+rVV10 this form wouldn't be taken up in 100 s at 100 Pa and then stay for a second, between 100 and 300 °C, so the layer may not form."]}}, "HfO₂": {"no_layer": "No layer was built, since by r²SCAN+rVV10 the whole molecule leaves within a second even at 100 °C, and no reaction that was found would leave a lasting product within an hour at 1 kPa and up to 400 °C."}}, "precursor_on_a_full_layer": {"oxidised Co": {"note": "These take the layer as given, though r²SCAN+rVV10 doesn't show it to stay at 250 or 400 or 550 °C.", "cell": "1.40 nm², with 184 atoms in the slab and its layer, 1×1 k-points and a cutoff of 540 eV", "whole_molecule": {"held_by": "no bond or hydrogen bond, going by distances", "shortest_distances_Å": {"its Mo to an inhibitor's H": 3.16}, "height_of_its_Mo_above_the_undisturbed_layer's_highest_heavy_atom_Å": 1.4, "bader_charge_of_the_bound_molecule_e": -0.22, "binding_energy_eV": {"r²SCAN+rVV10": -0.49, "rev-vdW-DF2": -0.48, "optB88-vdW": -0.65, "HSE06-D3(BJ)": -0.4, "spread": "0.25 eV (51%)"}, "vibrations": "estimated", "desorption": {"log10_rate_constant_per_second": {"r²SCAN+rVV10": ["at once", "at once", "at once"], "rev-vdW-DF2": ["at once", "at once", "at once"], "optB88-vdW": [11.5, 12.7, "at once"], "HSE06-D3(BJ)": ["at once", "at once", "at once"]}}}, "log10_rate_of_the_fastest_reaction_per_site_per_second": {"r²SCAN+rVV10": [-7.8, -6.2, -5.1], "rev-vdW-DF2": [-9.0, -7.2, -5.9], "optB88-vdW": [-7.2, -5.7, -4.8], "HSE06-D3(BJ)": [-7.8, -6.2, -5.2], "spread": [1.8, 1.5, 1.1]}, "other_reactions": [{"equation": "O–[C₆H₁₁]* + MoO₂Cl₂ → O–MoOCl₂(O[C₆H₁₁])*, where the inhibitor's group is in square brackets", "doubts": ["Some of these results are doubtful; see the notes after them."], "r²SCAN+rVV10": {"top_eV": 0.31, "reaction_energy_eV": -0.46}, "notes_on_the_results": {"doubts": ["At 400 °C its product mostly falls back.", "Its saddle wasn't followed down to the reactants and the products.", "In r²SCAN+rVV10 the precursor's Mo has a moment of 0.8 in the reaction's top, against 0.0 in the gas, and the cell's gap has closed. So it has probably traded an electron with the face, which semilocal functionals make too easy.", "Other bonds changed too, or an inhibitor was pushed up, and the energies include that."]}}]}}, "precursor_on_a_layer_with_one_molecule_missing": {"oxidised Co": {"note": "These take the layer as given, though r²SCAN+rVV10 doesn't show it to stay at 250 or 400 or 550 °C.", "cell": "1.40 nm², with 168 atoms in the slab and its layer, 1×1 k-points and a cutoff of 540 eV", "doubts": ["Some of these results are doubtful; see the notes after them."], "whole_molecule": {"held_by": "bonding of its Mo to the face's O, bonding of its O to the face's Co and hydrogen bonding of its Cl to the face's H", "shortest_distances_Å": {"its Mo to the face's O": 2.08, "its O to the face's Co": 1.88}, "height_of_its_Mo_above_the_undisturbed_layer's_highest_heavy_atom_Å": -2.3, "bader_charge_of_the_bound_molecule_e": -0.33, "binding_energy_eV": {"r²SCAN+rVV10": -2.21, "rev-vdW-DF2": -1.98, "optB88-vdW": -2.2, "HSE06-D3(BJ)": -2.06, "spread": "0.23 eV (10%)"}, "vibrations": "estimated", "desorption": {"log10_prefactor_per_second_at_400_C": 17.7, "log10_rate_constant_per_second": {"r²SCAN+rVV10": [-2.9, 1.7, 4.6], "rev-vdW-DF2": [-0.6, 3.5, 6.1], "optB88-vdW": [-2.7, 1.8, 4.7], "HSE06-D3(BJ)": [-1.4, 2.9, 5.6], "spread": [2.3, 1.8, 1.5]}}}, "fastest_reaction_by_r²SCAN+rVV10_at_400_C": {"equation": "O–H* + MoO₂Cl₂ → O–MoO₂Cl* + HCl, where the product has changes beyond this equation (with the last product in the gas, 1 more Cl parted from the Mo)", "doubts": ["Some of these results are doubtful; see the notes after them."], "sort": "exchange of its Cl with the face's O–H", "lengths_at_its_top_Å": {"O–H, parting": 1.25, "H–Cl, forming": 1.5, "Mo–O, forming": 1.89}, "barrier_eV": {"r²SCAN+rVV10": 0.73, "rev-vdW-DF2": 0.63, "optB88-vdW": 0.67, "HSE06-D3(BJ)": 0.79, "spread": "0.16 eV (22%)"}, "top_eV": {"r²SCAN+rVV10": -1.48, "rev-vdW-DF2": -1.35, "optB88-vdW": -1.53, "HSE06-D3(BJ)": -1.27, "spread": "0.26 eV (18%)"}, "reaction_energy_with_the_by_product_in_the_gas_eV": {"r²SCAN+rVV10": -1.69, "rev-vdW-DF2": -1.67, "optB88-vdW": -1.81, "HSE06-D3(BJ)": -1.78, "spread": "0.14 eV (8%)"}, "vibrations": "from the clean face and estimated", "log10_prefactor_per_second_at_400_C": 12.4, "notes_on_the_results": {"doubts": ["Other bonds changed too, or an inhibitor was pushed up, and the energies include that."]}}, "log10_rate_of_the_fastest_reaction_per_site_per_second": {"r²SCAN+rVV10": [4.2, 4.2, 4.1], "rev-vdW-DF2": [4.2, 4.2, 4.1], "optB88-vdW": [4.2, 4.2, 4.1], "HSE06-D3(BJ)": [4.1, 4.2, 4.1], "spread": [0.1, 0.0, 0.0]}, "other_reactions": [{"equation": "O–[C₆H₁₁]* + MoO₂Cl₂ → O–MoOCl₂(O[C₆H₁₁])*, where the inhibitor's group is in square brackets", "doubts": ["Some of these results are doubtful; see the notes after them."], "r²SCAN+rVV10": {"top_eV": -0.29, "reaction_energy_eV": -1.86}, "notes_on_the_results": {"doubts": ["At 400 °C its product mostly falls back.", "Its saddle wasn't followed down to the reactants and the products.", "In r²SCAN+rVV10 the precursor's Mo has a moment of 0.8 in the reaction's top, against 0.0 in the gas, and the cell's gap has closed. So it has probably traded an electron with the face, which semilocal functionals make too easy.", "Other bonds changed too, or an inhibitor was pushed up, and the energies include that."]}}], "notes_on_the_results": {"doubts": ["Other bonds changed too, or an inhibitor was pushed up, and the energies include that."]}}}, "comparison": {"about": "These are calculated steps on ideal slabs, and no forecast of whether or where a film grows, even where the methods agree. A rule that we built on such steps called 22 of 50 published cases of selective deposition rightly (44%), where always saying “no selectivity” gets 25. What follows comes from the same states as the rates above. The precursor's uptake is how often an empty site gains it for at least a second. Where the bound molecule stays that long, every collision is assumed to count, less any that a calculated saddle before that state turns back. Otherwise it's the collisions times the chance of its likeliest reaction that leaves its central atom there. It has a range where a product can fall back or carry that atom off, or where the whole molecule, if it ignored its neighbours, would fill most sites but leaves within a second, as the further step that uses that state up takes a second or no time. Where r²SCAN+rVV10 has a by-product leave within that second, its calculated exit is the further step, and gives no range. By our own criterion the inhibitor stays where a lone molecule takes the layer's form within 100 s at 100 Pa, and then can't return to the gas within a second. A form that loses an H to a metal, or an acidic one to a bare metallic nitride's N or a metal's adsorbed O (whose hop to the metal is assumed), stays instead unless it's over 0.2 eV uphill in free energy, with that H adsorbed or gone as H₂ at 0.1 Pa, and always where we lack the H's energy. The layer is then taken to be complete, unless heat removes one of its molecules, or takes one over the top of a scission on a metal (other than a β hydrogen's), within a second, which may only thin it, and the precursor then has no rate. Nor has it where a form that wouldn't last crosses such a top, or loses one of two fragments other than H, sooner than it returns to the gas. Otherwise, where no form stays the surface is taken to be clean, though a few molecules may still break there, and where only another form does, whose layer wasn't calculated, the precursor has no rate. A layer is full by our own cut-off on what a further molecule gains, and a missing molecule's site is as it was before the inhibitor came. Further bonds, cross-links and reactions of a molecule's leftover ligands are left out, and only a few sorts of loss were searched. A form that has given off a by-product is assumed not to return, though on a hydroxylated oxide it might, by taking a neighbouring OH's proton.", "the_inhibitor's_fate": {"oxidised Co": {"r²SCAN+rVV10": ["reacts too slowly to stay", "reacts too slowly to stay", "reacts too slowly to stay"], "rev-vdW-DF2": ["stays", "doesn't stay but may change the face", "doesn't stay but may change the face"], "optB88-vdW": ["stays", "doesn't stay but may change the face", "doesn't stay but may change the face"], "HSE06-D3(BJ)": ["reacts too slowly to stay", "reacts too slowly to stay", "reacts too slowly to stay"]}, "HfO₂": {"r²SCAN+rVV10": ["reacts too slowly to stay", "reacts too slowly to stay", "reacts too slowly to stay"], "rev-vdW-DF2": ["reacts too slowly to stay", "reacts too slowly to stay", "reacts too slowly to stay"], "optB88-vdW": ["reacts too slowly to stay", "reacts too slowly to stay", "reacts too slowly to stay"], "HSE06-D3(BJ)": ["reacts too slowly to stay", "reacts too slowly to stay", "reacts too slowly to stay"], "ωB97M-V": ["reacts too slowly to stay", "reacts too slowly to stay", "reacts too slowly to stay"]}}, "log10_of_the_precursor's_uptake_on_oxidised Co_over_that_on_HfO₂": {"without the inhibitor": {"r²SCAN+rVV10": [0.0, 0.0, 0.0], "rev-vdW-DF2": [0.0, 0.0, 0.1], "optB88-vdW": [0.0, 0.0, 0.0], "HSE06-D3(BJ)": [0.0, 0.0, 0.0], "spread": [0.0, 0.0, 0.1]}}, "at_400_C": {"the inhibitor": "By r²SCAN+rVV10, on oxidised Co the inhibitor reacts too slowly to stay, and on HfO₂ it reacts too slowly to stay. On oxidised Co the inhibitor would react in about 10^3.6 s, so a longer dose or a slightly lower barrier would leave some of it.", "without the inhibitor": "By r²SCAN+rVV10, on oxidised Co the precursor binds by 3.1 eV and stays, and is assumed to be taken up at every collision, which is an upper limit, as any barrier on its way in is left out. On oxidised Co the face has to rearrange to reach its bound state. On HfO₂ the precursor is taken up by reacting (O–H* + MoO₂Cl₂ → O–MoO₂Cl* + HCl), at very roughly 10^4 s⁻¹. On HfO₂ the top is approximate, so the rate is rough. Its calculated uptake is within tenfold on the two by all 4 methods. It's over 1 s⁻¹ on both by all 4 methods."}}}